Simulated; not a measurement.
{"formula": "Ba3CaRu2O9", "space_group": "P6_3/mmc", "property": "lattice thermal conductivity", "of": {"temperature_K": 300}, "method": {"name": "harmonic phonons by finite displacements in r²SCAN", "program": "Our DFT code for the forces and phonopy 4.13 for the interpolation, with our own scripts for the force constants and sums", "known_error": "In our tests of r²SCAN, 11 of 136 crystals with a measured structure had an imaginary mode, and in 7 crystals whose lowest mode was at 20i to 73i cm⁻¹, VASP's lay within 9 cm⁻¹ of it."}, "notes": ["The remaining notes are on the crystal's structure and ground state.", "r²SCAN can choose the wrong magnetic order, or give one to a crystal that really has none."], "caution": "Some of these results are doubtful; see the notes after them.", "values": {"conductivity_W_per_m_K": null}, "structure": {"cell": {"a": 5.906, "c": 14.592}, "sites": [["Ba", "2b", 0, 0, 0.25], ["Ba", "4f", "1/3", "2/3", 0.0954], ["Ca", "2a", 0, 0, 0], ["Ru", "4f", "1/3", "2/3", 0.6585], ["O", "6h", 0.5155, 0.031, 0.25], ["O", "12k", 0.1779, 0.3558, 0.5896]], "relaxed_in": "r²SCAN", "starting_structure": "a measured one from the Crystallography Open Database"}, "ground_state": {"method": "r²SCAN", "program": "our DFT code", "energy_above_hull_meV_per_atom": 0, "magnetic_order": "antiferromagnetic"}, "notes_on_the_results": {"notes": ["No conductivity was calculated, since the Boltzmann equation needs every phonon to be real.", "There are imaginary modes at 1 of the 4 wavevectors that were calculated. The lowest calculated mode is 22i cm⁻¹ at Γ. It has 100% of its kinetic energy on O, and moves the atoms mostly perpendicular to c. O moves furthest. So the crystal would probably distort at 0 K, unless zero-point motion prevents it. Heat can make such a structure stable, which harmonic phonons can't show.", "The remaining notes are on the crystal's structure and ground state.", "Without a U, the gap in r²SCAN of a compound with moments on an open d shell can be several times too narrow.", "The ground state leaves out spin–orbit coupling, which is strong on Ru, and can change or remove the moments, and with them the order and any gap."]}, "run_times": {"this_property": ["Our DFT code, r²SCAN single point, 50 runs (spin-polarised): from 47 s (30 atoms, 144 k-points) to 6.7 min (60 atoms, 72 k-points) on 16 vCPUs (AMD EPYC), summing to 2.8 h.", "Our DFT code, PBEsol+U single point (30 atoms, 32 k-points, spin-polarised): 31 s on 4 vCPUs (AMD EPYC).", "Our DFT code, PBEsol+U single point (30 atoms, 147 k-points, spin-polarised): 28 s on 16 vCPUs (AMD EPYC).", "Our DFT code, PBEsol+U relaxation (30 atoms, 32 k-points, spin-polarised, 6 steps): 23 s on 16 vCPUs (AMD EPYC).", "Our DFT code, PBEsol+U single point with band energies, 2 runs (30 atoms, 147 k-points, spin-polarised): 35 s (bands at 17 k-points) and 49 s (bands at 41 k-points) on 16 vCPUs (AMD EPYC).", "Our DFT code, PBEsol+U DFPT permittivity and Born charges with their ground state (30 atoms, 81 k-points, 160-point k-mesh for the field's response in a reduced basis, spin-polarised): 10 min on 16 vCPUs (AMD EPYC).", "phonopy, phonon spectrum and thermal properties from given force constants (30 atoms): 7 s on 4 vCPUs (AMD EPYC).", "phonopy, phonon density of states from given force constants (30 atoms): 4 s on 4 vCPUs (AMD EPYC).", "Together these used 48 vCPU-hours."]}}